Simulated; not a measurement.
{"formula": "Gd3Ni19B10", "space_group": "C2/m", "property": "Bader charges", "method": {"name": "r²SCAN, with Bader's analysis of the density", "program": "our DFT code", "known_error": "In our tests on over 100 crystals, our DFT code's and VASP's mean charges of an element differed by 0.01 e in the median, and by about 0.3 e at most, in perchlorates, where our DFT code's match a calculation with all the electrons."}, "notes": ["Sites are numbered by element in the order of the structure's list, and are given only where an element's atoms differ by 0.05 e or more.", "A Bader charge is not an oxidation state: in a salt it's usually smaller, and in an alloy it also counts how the atoms share the space.", "Our own script averages the atoms' charges, and gives any maximum of the density on a bond between two like atoms of a non-metal or metalloid to those atoms.", "Electrons between the atoms, as in an electride, count as an atom's unless the density has a maximum there.", "The remaining notes are on the crystal's structure and ground state.", "r²SCAN can choose the wrong magnetic order in a metal."], "caution": "The crystal's structure or ground state is in some doubt; see the notes after the results.", "values": {"mean_charges_e": {"Gd": 1.59, "Ni": -0.08, "B": -0.33}, "charges_of_unlike_sites_e": {"Gd1": 1.51, "Gd2": 1.63, "Ni1": -0.02, "Ni2": -0.01, "Ni3": -0.1, "Ni4": -0.1, "Ni5": -0.16, "Ni6": -0.1, "Ni7": -0.01, "B1": -0.32, "B2": -0.38, "B3": -0.27}, "mean_basin_volumes_Å3": {"Gd": 14.8, "Ni": 10.7, "B": 7.9}}, "structure": {"cell": {"a": 13.064, "b": 8.705, "c": 5.746, "beta": 91.42}, "sites": [["Gd", "2a", 0, 0, 0], ["Gd", "4i", 0.3748, 0, 0.6099], ["Ni", "2c", 0, 0, 0.5], ["Ni", "4i", 0.163, 0, 0.6993], ["Ni", "4i", 0.1843, 0, 0.2697], ["Ni", "4i", 0.3784, 0, 0.1227], ["Ni", "8j", 0.0297, 0.2573, 0.6987], ["Ni", "8j", 0.1285, 0.2501, 0.0739], ["Ni", "8j", 0.2182, 0.2631, 0.6991], ["B", "4g", 0, 0.3804, 0], ["B", "8j", 0.1186, 0.1807, 0.4305], ["B", "8j", 0.2453, 0.1032, 0.9737]], "relaxed_in": "r²SCAN", "starting_structure": "a calculated one from the Materials Project"}, "ground_state": {"method": "r²SCAN", "program": "our DFT code", "energy_above_hull_meV_per_atom": 20, "magnetic_order": "ferromagnetic", "kind_of_order_is_decided_in_this_method": false}, "notes_on_the_results": {"notes": ["The remaining notes are on the crystal's structure and ground state.", "The magnetic order is undecided, since the lowest states are too close to rank with confidence."]}, "run_times": {"this_property": ["Our DFT code, r²SCAN single point with Bader charges (32 atoms, 288 k-points, spin-polarised): 5.0 min on 16 vCPUs (AMD EPYC)."]}}